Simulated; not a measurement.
{"formula": "Ni6InAl", "space_group": "P4/mmm", "property": "magnetocrystalline anisotropy and orbital moments", "method": {"name": "r²SCAN with spin–orbit coupling, in the projected form, by second variation, summed by tetrahedra, without the spins' canting", "program": "dft", "known_error": "On 20 ferromagnetic metals in our tests, given their measured structures and orders, it had the measured easy direction for 16 and the anisotropy constant within a factor of two for 10, but another order can reverse its sign. r²SCAN has no unique form for spins that can tilt. On 60 random magnets with small cells, in the DFT code but with smearing, older PAW data and coarser k-meshes, the spin–orbit part in its multicollinear form, which we trust less, differed from the projected form's by a median of 21%, and had the other sign for 6."}, "notes": ["The anisotropy is for 0 K, and includes the dipolar energy. We haven't tested the orbital moments against measurements.", "An element's sites are numbered as they come in the structure.", "The remaining notes are on the crystal's structure and ground state.", "r²SCAN can give a metal moments that are too large, or that the real one lacks, and can choose the wrong order."], "caution": "Some of these results are doubtful; see the notes after them.", "values": {"anisotropy_constant_MJ_per_m3": 0.034, "anisotropy_energy_meV_per_magnetic_atom": 0.004, "easy_axis": "c", "direction_is_clear_of_the_k_point_error": false, "spin_magnetisation_T": 0.23, "orbital_moments_μB": {"spins along c": {"Ni1": 0.012, "Ni2": 0.027, "Ni3": 0.023}, "spins along a": {"Ni1": 0.018, "Ni2": 0.026, "Ni3": 0.021}}}, "structure": {"cell": {"a": 3.621, "c": 7.203}, "sites": [["Ni", "1a", 0, 0, 0], ["Ni", "1b", 0, 0, 0.5], ["Ni", "4i", 0, 0.5, 0.2657], ["In", "1c", 0.5, 0.5, 0], ["Al", "1d", 0.5, 0.5, 0.5]], "relaxed_in": "r²SCAN", "starting_structure": "a calculated one from the Alexandria database"}, "ground_state": {"method": "r²SCAN", "program": "dft", "energy_above_hull_meV_per_atom": 41, "magnetic_order": "ferromagnetic"}, "notes_on_the_results": {"notes": ["Spin–orbit coupling is added to the collinear state by second variation. In r²SCAN the spin moments within atomic spheres are Ni1 0.25, Ni2 0.48, Ni3 0.37, Al −0.03 μB.", "The easy axis comes out as c. Spins at right angles to it, along a, cost 0.0040 meV per magnetic atom more, so K = 0.034 MJ/m³, to within about 0.051 from the k-points and how they are summed. K is too near its error, so which direction is easier isn't settled.", "In meV per magnetic atom, the energy along a less that along c is made of +0.0047 from spin–orbit coupling in second variation with smearing, −0.0007 from removing the smearing and −0.0001 from the dipolar fields between the atoms (without a sample's shape). Half the change in each element's spin–orbit energy is Ni +0.0044, In +0.0006, Al −0.0001. That splits what two elements cause together equally between them, and would add up to the first part if second order were exact.", "Orbital moments are means over a site's atoms, projected on orthogonalised (Löwdin) atomic orbitals, in second variation, and positive where parallel to the atom's spin.", "The anisotropy field 2|K|/M would be 0.374 T and the hardness 0.91, but no field, magnetic hardness or energy product is given as a value, since K's sign isn't settled.", "The dipolar part is summed over the spin density of the run without spin–orbit coupling. It leaves out each atom's field on itself, taking an atom to be all the points that lie nearest to it.", "In its projected form, r²SCAN sees the spin density only along the direction that is being tested, so a tilt of the spins away from that direction has no exchange field. Symmetry lets the spins cant when they lie along some of these directions. The projected form leaves out the energy of that canting, which can exceed the whole anisotropy, and reverse its sign.", "The finest k-mesh has 3,456 points. The directions' energies are summed on it by tetrahedra, which have no smearing but converge more slowly with the k-mesh. The density, the spin and orbital moments and the elements' shares have a Gaussian smearing of 0.1 eV. The PAW data and the cutoff, of 528 eV, are the defaults of the DFT code."]}, "run_times": {"this_property": ["r²SCAN single point (8 atoms, 432 k-points, spin-polarised): 17 s on 4 vCPUs (Intel Xeon).", "NumPy and SciPy, dipolar sum over the spin density: 4 s on 4 vCPUs (Intel Xeon).", "r²SCAN single point with force-theorem magnetic anisotropy, continued from the converged state (8 atoms, 432 k-points, 3,456-point k-mesh for the non-self-consistent bands, spin-polarised): 2.6 min on 4 vCPUs (Intel Xeon).", "Together these used 12 vCPU-minutes."]}}